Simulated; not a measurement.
{"formula": "Fe2Se3S", "space_group": "Pm", "property": "electric field gradients and quadrupole couplings", "method": {"name": "r²SCAN", "program": "dft", "known_error": "In our tests on 74 crystals, 83 quadrupole couplings of various elements lay typically 10% from the measured ones, and within 25% four times in five, though small ones can be far off."}, "notes": ["The gradients are for atoms at rest. Vzz is the tensor's principal value of largest size. A coupling is the size of eQVzz/h, for the isotope's tabulated quadrupole moment Q (Stone, IAEA, INDC(NDS)-0833, 2021). A site's number counts its element's sites in the structure's order."], "structure": {"cell": {"a": 4.704, "b": 3.534, "c": 5.674, "beta": 91.01}, "sites": [["Fe", "1a", 0, 0, 0], ["Fe", "1b", 0.4848, 0.5, 0.4875], ["Se", "1a", 0.2013, 0, 0.6242], ["Se", "1a", 0.7759, 0, 0.3632], ["Se", "1b", 0.6998, 0.5, 0.869], ["S", "1b", 0.2789, 0.5, 0.1254]], "relaxed_in": "r²SCAN", "starting_structure": "a calculated one from the Open Quantum Materials Database"}, "values": {"sites": {"Fe1": {"Vzz_1e21_V_per_m2": 2.81, "asymmetry": 0.46}, "Fe2": {"Vzz_1e21_V_per_m2": -3.4, "asymmetry": 0.32}, "Se1": {"Vzz_1e21_V_per_m2": 30.6, "asymmetry": 0.27}, "Se2": {"Vzz_1e21_V_per_m2": 30.6, "asymmetry": 0.29}, "Se3": {"Vzz_1e21_V_per_m2": 31.4, "asymmetry": 0.27}, "S": {"Vzz_1e21_V_per_m2": 12.9, "asymmetry": 0.27, "Vzz_axis": "towards a neighbouring Se", "isotope": "33S", "quadrupole_coupling_size_MHz": 21.6, "highest_NQR_line_MHz": 10.9}}}, "ground_state": {"method": "r²SCAN", "program": "dft", "energy_above_hull_meV_per_atom": 38, "magnetic_order": "none"}, "notes_on_the_results": {"notes": ["By Löwdin's projections, S's p orbital along the axis of Vzz holds 1.27 electrons, and the two across it 1.57 each on average. These counts move charge from anions to cations, so they compare only between sites with like neighbours, and to about 0.03 electron. In our tests such counts followed large changes of a gradient, but not always those of about 10%.", "The remaining notes are on the crystal's structure and ground state.", "At its size, the gap in r²SCAN is typically 20 to 40% too narrow, by our tests, and can be under half the real one."]}, "run_times": {"this_property": ["r²SCAN single point with electric field gradients (6 atoms, 400 k-points): 22 s on 4 vCPUs (AMD EPYC).", "r²SCAN single point (6 atoms, 400 k-points): 34 s on 4 vCPUs (AMD EPYC).", "Together these used 3.7 vCPU-minutes."]}}